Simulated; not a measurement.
{"series": "AlN with n Sc on cation sites, in a cell of 48 formula units, as a film at -1% strain", "what_changes": "the number n", "about": "These values are gathered from the members' own records, and the series may have further members that aren't given here. A pair of members is compared in the methods that have both. The methods disagree on it if two put it in opposite orders, each by more than any stated margin, and it's otherwise too close to tell if one is within that margin. Signs are counted likewise. A percentage is null where the mean size is within the margin. Agreement between methods doesn't show that they're right.", "quantities": [{"quantity": "the wurtzite phase's gap, in eV", "methods_and_checks": ["DFT, from structures that the learned potential PET-MAD proposed. Each semilocal functional has its own relaxations, and any other method is a single point on those of r²SCAN+rVV10. A film is a bulk cell, strained from its own composition's stress-free wurtzite phase. The gap counts a defect's level. The nearest checks against measurements follow. The HSE06 gap, against AlScN, AlBN, AlYN and ZnMgO films: 12% off on 13 values (mark 10%); the changes are 39% off; 7 of 8 go the right way. This missed our marks."], "members": [{"member": "n = 0 (Al48N48)", "r²SCAN+rVV10": 5.11, "r²SCAN": 5.12, "PBEsol": 4.32, "LDA": 4.63, "HSE06": 5.85, "G₀W₀@r²SCAN": 6.65}, {"member": "n = 4 (Al44Sc4N48)", "r²SCAN+rVV10": 4.84, "r²SCAN": 4.85, "PBEsol": 4.21, "LDA": 4.26, "HSE06": 5.69}, {"member": "n = 8 (Al40Sc8N48)", "r²SCAN+rVV10": 4.43, "r²SCAN": 4.44, "PBEsol": 3.92, "LDA": 3.9, "HSE06": 5.36}, {"member": "n = 12 (Al36Sc12N48)", "r²SCAN+rVV10": 4.08, "r²SCAN": 4.1, "PBEsol": 3.61, "LDA": 3.58, "HSE06": 4.99}, {"member": "n = 13 (Al35Sc13N48)", "r²SCAN+rVV10": 4.03, "r²SCAN": 4.05, "PBEsol": 3.59, "LDA": 3.57, "HSE06": 4.93}, {"member": "n = 16 (Al32Sc16N48)", "r²SCAN+rVV10": 3.87, "r²SCAN": 3.89, "PBEsol": 3.41, "LDA": 3.37, "HSE06": 4.79}, {"member": "n = 20 (Al28Sc20N48)", "r²SCAN+rVV10": 3.74, "r²SCAN": 3.78, "PBEsol": 3.29, "LDA": 3.18, "HSE06": 4.66}, {"member": "n = 24 (Al24Sc24N48)", "note": "The wurtzite phase isn't kept in PBEsol and LDA.", "r²SCAN+rVV10": 3.23, "r²SCAN": 3.42, "HSE06": 4.07}], "agreement": {"margin": 0.03, "all methods": {"on_each_member's_sign": {"agree": 8, "disagree": 0}, "on_each_pair's_order": {"agree": 27, "disagree": 0, "too_close_to_tell": 1}}, "r²SCAN against r²SCAN+rVV10": {"on_each_member's_sign": {"agree": 8, "disagree": 0}, "on_each_pair's_order": {"agree": 28, "disagree": 0}, "mean_difference": 0.04, "mean_absolute_difference_as_percent_of_the_mean_size": 1.0, "mean_absolute_difference_in_changes_between_members_as_percent_of_their_mean_size": 7.1}, "HSE06 against r²SCAN+rVV10": {"on_each_member's_sign": {"agree": 8, "disagree": 0}, "on_each_pair's_order": {"agree": 28, "disagree": 0}, "mean_difference": 0.876, "mean_absolute_difference_as_percent_of_the_mean_size": 21.0, "mean_absolute_difference_in_changes_between_members_as_percent_of_their_mean_size": 9.6}, "PBEsol against r²SCAN+rVV10": {"on_each_member's_sign": {"agree": 7, "disagree": 0}, "on_each_pair's_order": {"agree": 20, "disagree": 0, "too_close_to_tell": 1}, "mean_difference": -0.536, "mean_absolute_difference_as_percent_of_the_mean_size": 12.5, "mean_absolute_difference_in_changes_between_members_as_percent_of_their_mean_size": 22.6}, "LDA against r²SCAN+rVV10": {"on_each_member's_sign": {"agree": 7, "disagree": 0}, "on_each_pair's_order": {"agree": 20, "disagree": 0, "too_close_to_tell": 1}, "mean_difference": -0.516, "mean_absolute_difference_as_percent_of_the_mean_size": 12.0, "mean_absolute_difference_in_changes_between_members_as_percent_of_their_mean_size": 8.5}}}, {"quantity": "the barrier to uniform reversal by the layered hexagonal structure, in meV per formula unit", "methods_and_checks": ["DFT, from structures that the learned potential PET-MAD proposed. Each semilocal functional has its own relaxations, and any other method is a single point on those of r²SCAN+rVV10. A film is a bulk cell, strained from its own composition's stress-free wurtzite phase. A barrier is its top over the starting state, so it leaves out the larger climb from any lower structure on the way. Barriers have no measured values. The nearest checks against measurements follow, for r²SCAN+rVV10. The steepest slope of a uniform reversal's energy against its polarisation, in stress-free cells, against alloy films' coercive fields: 4.0 times as large on 9 values (mark 50%). This missed our marks. In clamped AlScN it's 6 times. Films switch by nuclei and moving walls. That slope's relative changes, against those of coercive fields: the changes are 39% off; 12 of 14 go the right way. This met our marks."], "members": [{"member": "n = 0 (Al48N48)", "r²SCAN+rVV10": 519.0, "r²SCAN": 522.8, "PBEsol": 478.8, "LDA": 490.9, "HSE06": 514.1, "RPA@r²SCAN": 517.4}, {"member": "n = 4 (Al44Sc4N48)", "r²SCAN+rVV10": 460.4, "r²SCAN": 465.0, "PBEsol": 418.0, "LDA": 426.0, "HSE06": 455.9}, {"member": "n = 8 (Al40Sc8N48)", "r²SCAN+rVV10": 408.0, "r²SCAN": 413.8, "PBEsol": 364.3, "LDA": 368.0, "HSE06": 403.8}, {"member": "n = 12 (Al36Sc12N48)", "r²SCAN+rVV10": 356.4, "r²SCAN": 364.6, "PBEsol": 312.2, "LDA": 311.1, "HSE06": 353.1}, {"member": "n = 13 (Al35Sc13N48)", "r²SCAN+rVV10": 348.3, "r²SCAN": 357.1, "PBEsol": 303.5, "LDA": 301.5, "HSE06": 345.3}, {"member": "n = 16 (Al32Sc16N48)", "r²SCAN+rVV10": 299.1, "r²SCAN": 310.7, "PBEsol": 253.0, "LDA": 246.0, "HSE06": 296.8}, {"member": "n = 20 (Al28Sc20N48)", "r²SCAN+rVV10": 235.6, "r²SCAN": 254.7, "PBEsol": 183.0, "LDA": 160.0, "HSE06": 234.5}, {"member": "n = 24 (Al24Sc24N48)", "note": "The wurtzite phase isn't kept in PBEsol and LDA.", "r²SCAN+rVV10": 123.6, "r²SCAN": 151.7, "HSE06": 123.9}], "agreement": {"margin": 2.0, "all methods": {"on_each_member's_sign": {"agree": 8, "disagree": 0}, "on_each_pair's_order": {"agree": 28, "disagree": 0}}, "r²SCAN against r²SCAN+rVV10": {"on_each_member's_sign": {"agree": 8, "disagree": 0}, "on_each_pair's_order": {"agree": 28, "disagree": 0}, "mean_difference": 11.2, "mean_absolute_difference_as_percent_of_the_mean_size": 3.3, "mean_absolute_difference_in_changes_between_members_as_percent_of_their_mean_size": 6.2}, "HSE06 against r²SCAN+rVV10": {"on_each_member's_sign": {"agree": 8, "disagree": 0}, "on_each_pair's_order": {"agree": 28, "disagree": 0}, "mean_difference": -2.87, "mean_absolute_difference_as_percent_of_the_mean_size": 0.9, "mean_absolute_difference_in_changes_between_members_as_percent_of_their_mean_size": 1.4}, "PBEsol against r²SCAN+rVV10": {"on_each_member's_sign": {"agree": 7, "disagree": 0}, "on_each_pair's_order": {"agree": 21, "disagree": 0}, "mean_difference": -44.9, "mean_absolute_difference_as_percent_of_the_mean_size": 12.0, "mean_absolute_difference_in_changes_between_members_as_percent_of_their_mean_size": 3.7}, "LDA against r²SCAN+rVV10": {"on_each_member's_sign": {"agree": 7, "disagree": 0}, "on_each_pair's_order": {"agree": 21, "disagree": 0}, "mean_difference": -46.2, "mean_absolute_difference_as_percent_of_the_mean_size": 12.3, "mean_absolute_difference_in_changes_between_members_as_percent_of_their_mean_size": 15.1}}}, {"quantity": "the barrier on the lowest free path found, in meV per formula unit", "methods_and_checks": ["DFT, from structures that the learned potential PET-MAD proposed. Each semilocal functional has its own relaxations, and any other method is a single point on those of r²SCAN+rVV10. A film is a bulk cell, strained from its own composition's stress-free wurtzite phase. A barrier is its top over the starting state, so it leaves out the larger climb from any lower structure on the way. On a free path the rows of atoms needn't reverse in step, so its barrier depends on the cell's size. The main method is r²SCAN+rVV10. The other methods have only the saddle that is highest in the main one. Barriers have no measured values. The nearest checks against measurements follow, for r²SCAN+rVV10. The steepest slope of a uniform reversal's energy against its polarisation, in stress-free cells, against alloy films' coercive fields: 4.0 times as large on 9 values (mark 50%). This missed our marks. In clamped AlScN it's 6 times. Films switch by nuclei and moving walls. That slope's relative changes, against those of coercive fields: the changes are 39% off; 12 of 14 go the right way. This met our marks."], "members": [{"member": "n = 0 (Al48N48)", "r²SCAN+rVV10": 101.4, "r²SCAN": 97.4, "PBEsol": 99.2, "LDA": 103.2, "HSE06": 98.3}, {"member": "n = 4 (Al44Sc4N48)", "r²SCAN+rVV10": 85.9, "r²SCAN": 81.9, "PBEsol": 84.5, "LDA": 88.0, "HSE06": 82.6}, {"member": "n = 8 (Al40Sc8N48)", "r²SCAN+rVV10": 83.2, "r²SCAN": 78.9, "PBEsol": 81.5, "LDA": 85.4, "HSE06": 78.8}, {"member": "n = 12 (Al36Sc12N48)", "r²SCAN+rVV10": 83.9, "r²SCAN": 80.4, "PBEsol": 80.0, "LDA": 83.5, "HSE06": 79.5}, {"member": "n = 13 (Al35Sc13N48)", "r²SCAN+rVV10": 81.8, "r²SCAN": 78.7, "PBEsol": 78.2, "LDA": 81.3, "HSE06": 77.9}, {"member": "n = 16 (Al32Sc16N48)", "r²SCAN+rVV10": 66.5, "r²SCAN": 63.1, "PBEsol": 65.1, "LDA": 67.3, "HSE06": 62.0}, {"member": "n = 20 (Al28Sc20N48)", "r²SCAN+rVV10": 61.8, "r²SCAN": 58.9, "PBEsol": 58.6, "LDA": 58.8, "HSE06": 57.3}, {"member": "n = 24 (Al24Sc24N48)", "note": "The wurtzite phase isn't kept in PBEsol and LDA.", "r²SCAN+rVV10": 49.6, "r²SCAN": 51.9, "HSE06": 47.3}], "agreement": {"margin": 2.0, "all methods": {"on_each_member's_sign": {"agree": 8, "disagree": 0}, "on_each_pair's_order": {"agree": 24, "disagree": 0, "too_close_to_tell": 4}}, "r²SCAN against r²SCAN+rVV10": {"on_each_member's_sign": {"agree": 8, "disagree": 0}, "on_each_pair's_order": {"agree": 24, "disagree": 0, "too_close_to_tell": 4}, "mean_difference": -2.86, "mean_absolute_difference_as_percent_of_the_mean_size": 4.5, "mean_absolute_difference_in_changes_between_members_as_percent_of_their_mean_size": 10.2}, "HSE06 against r²SCAN+rVV10": {"on_each_member's_sign": {"agree": 8, "disagree": 0}, "on_each_pair's_order": {"agree": 24, "disagree": 0, "too_close_to_tell": 4}, "mean_difference": -3.8, "mean_absolute_difference_as_percent_of_the_mean_size": 5.0, "mean_absolute_difference_in_changes_between_members_as_percent_of_their_mean_size": 4.9}, "PBEsol against r²SCAN+rVV10": {"on_each_member's_sign": {"agree": 7, "disagree": 0}, "on_each_pair's_order": {"agree": 17, "disagree": 0, "too_close_to_tell": 4}, "mean_difference": -2.49, "mean_absolute_difference_as_percent_of_the_mean_size": 3.1, "mean_absolute_difference_in_changes_between_members_as_percent_of_their_mean_size": 8.4}, "LDA against r²SCAN+rVV10": {"on_each_member's_sign": {"agree": 7, "disagree": 0}, "on_each_pair's_order": {"agree": 18, "disagree": 0, "too_close_to_tell": 3}, "mean_difference": 0.429, "mean_absolute_difference_as_percent_of_the_mean_size": 1.9, "mean_absolute_difference_in_changes_between_members_as_percent_of_their_mean_size": 14.4}}}, {"quantity": "the polarisation that reverses by the layered hexagonal structure, in μC/cm²", "methods_and_checks": ["DFT, from structures that the learned potential PET-MAD proposed. Each semilocal functional has its own relaxations, and any other method is a single point on those of r²SCAN+rVV10. A film is a bulk cell, strained from its own composition's stress-free wurtzite phase. The nearest checks against measurements follow, for r²SCAN+rVV10. The polarisation, against the remanent one of AlScN, AlBN, AlYN, AlGdN, GaScN and ZnMgO films: 7% off on 15 values (mark 10%); the changes are 37% off; 6 of 6 go the right way. This met our marks."], "members": [{"member": "n = 0 (Al48N48)", "r²SCAN+rVV10": 139.8, "r²SCAN": 139.5, "PBEsol": 138.8, "LDA": 141.1}, {"member": "n = 4 (Al44Sc4N48)", "r²SCAN+rVV10": 134.5, "r²SCAN": 134.3, "PBEsol": 133.5, "LDA": 135.6}, {"member": "n = 8 (Al40Sc8N48)", "r²SCAN+rVV10": 129.0, "r²SCAN": 128.9, "PBEsol": 128.0, "LDA": 129.8}, {"member": "n = 12 (Al36Sc12N48)", "r²SCAN+rVV10": 122.9, "r²SCAN": 123.1, "PBEsol": 121.9, "LDA": 123.3}, {"member": "n = 13 (Al35Sc13N48)", "r²SCAN+rVV10": 122.2, "r²SCAN": 122.3, "PBEsol": 121.1, "LDA": 122.4}, {"member": "n = 16 (Al32Sc16N48)", "r²SCAN+rVV10": 117.2, "r²SCAN": 117.7, "PBEsol": 115.6, "LDA": 116.3}, {"member": "n = 20 (Al28Sc20N48)", "r²SCAN+rVV10": 110.2, "r²SCAN": 111.7, "PBEsol": 107.2, "LDA": 105.3}, {"member": "n = 24 (Al24Sc24N48)", "note": "The wurtzite phase isn't kept in PBEsol and LDA.", "r²SCAN+rVV10": 91.9, "r²SCAN": 96.8}], "agreement": {"margin": 0.3, "all methods": {"on_each_member's_sign": {"agree": 8, "disagree": 0}, "on_each_pair's_order": {"agree": 28, "disagree": 0}}, "r²SCAN against r²SCAN+rVV10": {"on_each_member's_sign": {"agree": 8, "disagree": 0}, "on_each_pair's_order": {"agree": 28, "disagree": 0}, "mean_difference": 0.825, "mean_absolute_difference_as_percent_of_the_mean_size": 0.8, "mean_absolute_difference_in_changes_between_members_as_percent_of_their_mean_size": 9.5}, "PBEsol against r²SCAN+rVV10": {"on_each_member's_sign": {"agree": 7, "disagree": 0}, "on_each_pair's_order": {"agree": 21, "disagree": 0}, "mean_difference": -1.39, "mean_absolute_difference_as_percent_of_the_mean_size": 1.1, "mean_absolute_difference_in_changes_between_members_as_percent_of_their_mean_size": 5.6}, "LDA against r²SCAN+rVV10": {"on_each_member's_sign": {"agree": 7, "disagree": 0}, "on_each_pair's_order": {"agree": 21, "disagree": 0}, "mean_difference": -0.286, "mean_absolute_difference_as_percent_of_the_mean_size": 1.1, "mean_absolute_difference_in_changes_between_members_as_percent_of_their_mean_size": 17.8}}}]}